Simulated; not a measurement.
{"formula": "Li2PdP2O7", "space_group": "Imma", "property": "electronic permittivity and Born charges", "method": {"name": "HSE06 perturbation theory, with the ions held, on the structure from r²SCAN", "program": "dft", "known_error": "In our tests of HSE06 on 19 crystals without moments, the electronic permittivity was typically 2% from the measured one, and at worst 35% too low."}, "notes": ["The indices and the reflectance, at normal incidence, hold well below the gap and above the vibrations, and the polarisability is by Clausius and Mossotti's relation. A single permittivity is a mean over directions, and the single index and the reflectance follow from the mean electronic permittivity. The principal indices are listed lowest first, and the birefringence is their spread.", "Tensors have x along a and y in the plane of a and b, and a Born tensor is that of the atom at its site's listed position, with a row for each direction of the field. An element's sites are numbered in the structure's order.", "The structure's stability wasn't tested in HSE06.", "The remaining notes are on the crystal's structure and ground state.", "A real form can lie above another if it is made at high pressure or temperature. DFT can also misrank two forms, as r²SCAN puts rutile above anatase, and hcp Co above bcc.", "In our tests on compounds of Rh, Ir, Pd, Pt or Au with oxygen or a halogen, the gap in r²SCAN was typically 30 to 50% narrower than HSE06's, which may itself be too wide."], "caution": "Some of these results are doubtful; see the notes after them.", "structure": {"cell": {"a": 6.39, "b": 13.036, "c": 7.176}, "sites": [["Li", "8g", 0.25, 0.0212, 0.25], ["Pd", "4c", 0.25, 0.25, 0.25], ["P", "8h", 0, 0.1399, 0.5549], ["O", "4e", 0, 0.25, 0.6555], ["O", "8h", 0, 0.0585, 0.7019], ["O", "16j", 0.2003, 0.1352, 0.4352]], "relaxed_in": "r²SCAN", "starting_structure": "a measured one from the Crystallography Open Database"}, "values": {"electronic_permittivity": 2.71, "refractive_index": 1.65, "principal_refractive_indices": [1.625, 1.653, 1.658], "birefringence": 0.032, "reflectance_below_the_gap": 0.06, "electronic_polarisability_Å3_per_formula_unit": 12.9, "electronic_permittivity_tensor": [[2.64, 0, 0], [0, 2.73, 0], [0, 0, 2.75]], "born_charges_e": [{"site": "Li", "mean": 1.13, "tensor": [[1.0, 0, -0.23], [0, 1.48, 0], [-0.36, 0, 0.92]]}, {"site": "Pd", "mean": 1.49, "tensor": [[0.77, 0, -0.82], [0, 1.77, 0], [-0.47, 0, 1.93]]}, {"site": "P", "mean": 3.45, "tensor": [[3.59, 0, 0], [0, 3.25, -0.45], [0, -0.28, 3.5]]}, {"site": "O1", "mean": -1.49, "tensor": [[-0.92, 0, 0], [0, -2.34, 0], [0, 0, -1.21]]}, {"site": "O2", "mean": -1.61, "tensor": [[-1.28, 0, 0], [0, -1.87, 0.64], [0, 0.72, -1.67]]}, {"site": "O3", "mean": -1.49, "tensor": [[-1.62, -0.18, 0.72], [-0.25, -1.29, 0.41], [0.66, 0.5, -1.56]]}]}, "ground_state": {"method": "r²SCAN", "program": "dft", "energy_above_hull_meV_per_atom": 7, "magnetic_order": "none"}, "notes_on_the_results": {"notes": ["Where the gap without exact exchange is narrow or closed, as it is here, HSE06's electronic permittivity can be far off.", "The remaining notes are on the crystal's structure and ground state.", "The crystal's relaxation moved far from the starting structure.", "Its volume ends 9% larger and its cell's c ends 23% longer than in the measured structure from which it began, which is beyond the usual error.", "The crystal lies 7 meV per atom above another structure of this formula, one built by analogy with a form of Na₂PdP₂O₇, in space group Imma too but with its atoms arranged differently."]}, "run_times": {"this_property": ["HSE06 single point (24 atoms, 32 k-points): 21 s on 16 vCPUs (AMD EPYC).", "HSE06 DFPT permittivity and Born charges with their ground state (24 atoms, 32 k-points, further k-points of its own for the field's response): 70 s on 32 vCPUs (AMD EPYC).", "Together these used 43 vCPU-minutes."]}}